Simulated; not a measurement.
{"step": "CH2C(CH)O* → CH2C(C)O* + H*", "face": "RuAl(110)", "about": "Part of a network of reactions for the thermal atomic layer deposition of RuAl on itself. The slab was cut from the crystal at rev-vdW-DF2's lattice (a = 2.993 Å), and is 6.3 Å thick, with its lowest 50% of atoms held and Al and Ru outermost. In rev-vdW-DF2 its surface energy is 42% above that of the lowest face that was tried, (100), at chemical potentials midway between those of the film's equilibria with its two neighbouring solids. In rev-vdW-DF2's tests of this slab with Cl, CO and an adatom, a finer k-mesh than the energies' moved an energy of adsorption by up to 0.007 eV (0.4%), a wider cell (where the site was the same) by 0.01 eV (0.6%), and more held layers by 0.05 eV (2.7%), where the percentages are of those energies' mean size. The clean slab has no moment in rev-vdW-DF2, but r²SCAN+rVV10 has a magnetic state that is 1 meV an atom lower, which isn't used.", "method": "Plane-wave PAW DFT in our DFT code. rev-vdW-DF2 made the structures and vibrations, from starts that learned potentials proposed, and r²SCAN+rVV10, optB88-vdW and RPBE are single points on those structures. optB88-vdW is close kin to rev-vdW-DF2, so their agreement shows little, and RPBE has no dispersion, so it binds large fragments too weakly. A star marks what is adsorbed. Each fragment is alone in its cell on a clean face, where a film that grows is crowded and rough. Energies are electronic, with no zero-point energy unless they say so. The slab is Al32Ru32, with its lowest 32 atoms held, in a cell of 1.01 nm² by 22.5 Å, with a dipole correction. Its k-mesh is 2×2 shifted for structures and 3×3 for energies, which are extrapolated from a Gaussian smearing of 0.2 eV. Each energy had a search for lower electronic states. rev-vdW-DF2's also tested for a magnet, and the other methods have spin only where it found one. Wavenumbers are with the slab held still, so by the reduced mass the stretch of a bond to one of its atoms is too low, by up to about half where that atom is much the lighter. Reactants and products are each at their lowest found, and apart, from runs that aren't among those timed here. Atoms count as bonded within 1.22 times the sum of their covalent radii plus 0.1 Å, and hollows of different stacking aren't told apart.", "search": "The learned potential PET-MAD began 18 scans and 40 guesses with the bonds half made, and refined the lowest, which it also tried at 24 other places. Another learned potential climbed from 32 copies of the lowest tops. DFT tried 4 of the lowest paths, and a lower one may exist. Moves between sites and conformers are taken to be faster than the step. One calculator jumped between all these structures, which is the likely cause of any warning on its trajectory's energy.", "known_errors": ["Against 15 barriers of small molecules on Ru, Rh, Ir and NiAl, derived from measurements (three are those of functionals that match molecular beams, one of them RPBE), the mean absolute error was 0.41 eV (46% of the mean size) in rev-vdW-DF2, 0.50 (55%) in r²SCAN+rVV10, 0.35 (39%) in optB88-vdW and 0.16 (18%) in RPBE. On average rev-vdW-DF2 put the 7 from the gas 0.56 eV (77%) too low, the 5 splittings on the surface 0.29 eV (31%) too low and the 3 recombinations 0.28 eV (22%) too high. In rev-vdW-DF2, 29 differences between them of over 0.2 eV (0.87 on average) were 58% off, and 86% had the right sign. So rev-vdW-DF2 missed our pass mark (0.2 eV and 25%, with differences under 50% off and 85% right in sign). RPBE met it. Trends between faces are barely tested. No measured case had a halogen, a precursor or a large ligand, or was on Mo or a silicide.", "A random 162 steps were searched again on PET-MAD alone, about three times as hard and from another seed. In rev-vdW-DF2 its top was over 0.1 eV lower (about 14% of a typical barrier) in 24, and that much higher in 11. Only 10 of the lower ones were converged saddles that lead to the products, and those were at most 0.5 eV lower.", "As a test of the program alone, VASP made r²SCAN+rVV10 single points on the same structures for 1099 steps of smaller fragments without spin. Its barriers differed from our DFT code's by a mean 0.004 eV (0.6% of their mean size), and by at most 0.03."], "outcome": "The top is a saddle that was converged on DFT's forces, with a negative curvature along its mode. DFT relaxations from its two sides gave the structures before and after it. Those could stop at 0.05 eV/Å, so either may be a shelf and no true minimum.", "top_above_the_reactants_eV": {"rev-vdW-DF2": 0.74, "r²SCAN+rVV10": 0.76, "optB88-vdW": 0.81, "RPBE": 0.79, "range": "0.07 eV, 9% of their mean size (0.07 eV without RPBE)"}, "reaction_energy_eV": {"rev-vdW-DF2": -0.01, "r²SCAN+rVV10": -0.09, "optB88-vdW": 0.05, "RPBE": 0.05, "range": "0.14 eV, of values near zero (0.14 eV without RPBE)", "signs": "differ"}, "rates": {"about": "By transition-state theory, at kT/h over the highest in free energy of the top and the two sides, with no tunnelling, diffusion or count of equivalent paths. Where two fragments meet, a constant is per site, and is to be multiplied by both coverages. The adsorbate's atoms vibrate harmonically on a rigid slab, with imaginary modes and those under 50 cm⁻¹ raised to that, which understates the entropy of what is loosely bound.", "°C": [200, 300, 400], "forward": {"rev-vdW-DF2_zero_point_change_to_the_top_eV": -0.13, "rev-vdW-DF2_prefactor_over_the_top_at_300_°C_per_s": "9.8e+12", "log10_rate_constant_per_s": {"rev-vdW-DF2": [6.5, 7.7, 8.5], "r²SCAN+rVV10": [6.2, 7.5, 8.3], "optB88-vdW": [5.7, 7.0, 8.0], "RPBE": [5.9, 7.2, 8.1], "range": [0.8, 0.7, 0.5], "range_without_RPBE": [0.8, 0.7, 0.5]}}, "backward": {"rev-vdW-DF2_zero_point_change_to_the_top_eV": -0.02, "rev-vdW-DF2_prefactor_over_the_top_at_300_°C_per_s": "9.4e+12", "log10_rate_constant_per_s": {"rev-vdW-DF2": [5.1, 6.5, 7.5], "r²SCAN+rVV10": [4.0, 5.6, 6.7], "optB88-vdW": [5.0, 6.4, 7.4], "RPBE": [5.2, 6.6, 7.6], "range": [1.2, 1.0, 0.9], "range_without_RPBE": [1.1, 0.9, 0.8]}}}, "in_rev-vdW-DF2": {"apart": {"CH2C(CH)O*": "C to 1 Al and 2 Ru; C to 1 Al and 1 Ru; C to 1 Ru; O to 1 Al", "CH2C(C)O*": "C to 1 Al and 2 Ru; C to 1 Al and 1 Ru; C to 1 Ru; O to 1 Al", "H*": "H to 2 Ru"}, "along_the_path": {"before": {"eV_against_the_top_on_the_structures_mesh": -0.71, "parting_C1–H2_Å": 1.1, "bonded": "C to 1 Al and 2 Ru; C to 1 Al and 1 Ru; C to 1 Ru; O to 1 Al"}, "top": {"eV_against_the_top_on_the_structures_mesh": 0.0, "parting_C1–H2_Å": 1.44, "bonded": "C to 1 Al and 2 Ru; H to 1 Ru; C to 1 Al and 1 Ru; C to 1 Ru; O to 1 Al"}, "after": {"eV_against_the_top_on_the_structures_mesh": -0.71, "parting_C1–H2_Å": 2.95, "bonded": "C to 1 Al and 2 Ru; H to 2 Ru; C to 1 Al and 1 Ru; C to 1 Ru; O to 1 Al"}}, "at_the_top": {"bonds_to_the_slab_Å": {"C1–Ru(s)": [1.95, 2.06], "C1–Al(s)": [2.31], "H2–Ru(s)": [1.69], "C3–Ru(s)": [2.21], "C3–Al(s)": [2.54], "C4–Ru(s)": [2.33], "O7–Al(s)": [1.86]}, "own_bonds_Å": {"C1–C3": 1.46, "C3–C4": 1.41, "C4–H5": 1.09, "C4–H6": 1.09, "C3–O7": 1.35}, "bader_charge_e": -1.42, "bader_charges_e": {"C1": -0.69, "H2": 0.01, "C3": 0.56, "C4": -0.12, "H5": 0.04, "H6": 0.05, "O7": -1.27}, "work_function_eV": {"clean": 4.91, "with_it": 4.85}, "d_band_centre_of_the_bonded_atoms_when_clean_eV": -0.83, "largest_move_of_a_slab_atom_Å": 0.26, "wavenumbers_cm-1": "705i 127 144 220 303 357 434 503 547 624 673 742 882 925 983 1218 1313 1446 1800 3050 3139", "structure_Å": "C1 0.00 0.00 1.32; H2 1.04 0.93 1.68; C3 0.25 -1.24 2.03; C4 -0.86 -2.05 2.37; H5 -0.66 -3.06 2.72; H6 -1.77 -1.58 2.74; O7 1.52 -1.70 2.00; Al(s) -1.65 1.02 0.06; Ru(s) -0.81 -1.46 0.11; Ru(s) 1.02 1.00 -0.01; Al(s) 2.01 -1.50 0.21"}}, "run_times": ["a search for a fragment's poses with the learned potential PET-MAD (71 atoms): 218 s on 16 vCPUs (AMD EPYC).", "a search for a step's saddles with the learned potential PET-MAD (71 atoms): 402 s on 16 vCPUs (AMD EPYC).", "rev-vdW-DF2 search for a saddle and its ends in our DFT code, with the learned potential PET-MAD choosing the steps, 2 runs (71 atoms): 828 to 871 s each on 16 vCPUs (Intel Xeon).", "rev-vdW-DF2 relaxation of a slab in our DFT code (64 atoms): 22 s on 16 vCPUs (AMD EPYC).", "rev-vdW-DF2 single point on a slab in our DFT code, with a search for lower electronic states, 3 runs (64 to 71 atoms): 40 to 566 s each on 16 vCPUs (Intel Xeon).", "r²SCAN+rVV10 single point on a slab in our DFT code, with a search for lower electronic states, 2 runs (64 to 71 atoms): 60 to 241 s each on 16 vCPUs (AMD EPYC, Intel Xeon).", "optB88-vdW single point on a slab in our DFT code, with a search for lower electronic states, 2 runs (64 to 71 atoms): 34 to 61 s each on 16 vCPUs (AMD EPYC, Intel Xeon).", "RPBE single point on a slab in our DFT code, with a search for lower electronic states, 2 runs (64 to 71 atoms): 22 to 44 s each on 16 vCPUs (Intel Xeon).", "searches for saddles and their ends with a learned potential, and not DFT (71 atoms): 5 s on one shared H100.", "rev-vdW-DF2 force constants of an adsorbate by finite differences in our DFT code, 2 runs (71 atoms): 337 to 565 s each on 16 vCPUs (AMD EPYC, Intel Xeon)."]}